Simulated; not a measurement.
{"formula": "Mg2RhTe", "space_group": "Cmcm", "property": "electric field gradients and quadrupole couplings", "method": {"name": "r²SCAN", "program": "dft", "known_error": "In our tests on 74 crystals, 83 quadrupole couplings of various elements lay typically 10% from the measured ones, and within 25% four times in five, though small ones can be far off."}, "notes": ["The gradients are for atoms at rest. Vzz is the tensor's principal value of largest size. A coupling is the size of eQVzz/h, for the isotope's tabulated quadrupole moment Q (Stone, IAEA, INDC(NDS)-0833, 2021). A site's number counts its element's sites in the structure's order.", "Spin–orbit coupling is left out, which can move the gradients at and beside Te. In our tests it moved some heavy elements' by next to nothing, and Bi's in Bi₂Se₃ by over half."], "caution": "Some of these results are doubtful; see the notes after them.", "values": {"sites": {"Mg1": {"Vzz_1e21_V_per_m2": -1.78, "asymmetry": 0.3, "Vzz_axis": "along b", "isotope": "25Mg", "quadrupole_coupling_size_MHz": 8.57, "highest_NQR_line_MHz": 2.53}, "Mg2": {"Vzz_1e21_V_per_m2": 3.16, "asymmetry": 0.28, "Vzz_axis": "along b", "isotope": "25Mg", "quadrupole_coupling_size_MHz": 15.2, "highest_NQR_line_MHz": 4.49}, "Rh": {"Vzz_1e21_V_per_m2": -5.34, "asymmetry": 0.73}, "Te": {"Vzz_1e21_V_per_m2": -16.7, "asymmetry": 0.04}}}, "structure": {"cell": {"a": 4.48, "b": 12.578, "c": 6.07}, "sites": [["Mg", "4c", 0, 0.1756, 0.25], ["Mg", "4c", 0, 0.4974, 0.25], ["Rh", "4a", 0, 0, 0], ["Te", "4c", 0, 0.8265, 0.25]], "relaxed_in": "r²SCAN", "starting_structure": "a calculated one from the Alexandria database"}, "ground_state": {"method": "r²SCAN", "program": "dft", "energy_above_hull_meV_per_atom": 122, "magnetic_order": "none"}, "notes_on_the_results": {"notes": ["At Rh and Te, a coarser mesh of k-points may change the gradient by up to a quarter, or by 0.04 × 10²¹ V/m² where it is small."]}, "run_times": {"this_property": ["r²SCAN single point with electric field gradients, 2 runs (8 atoms): 10 s (1,050 k-points) and 13 s (2,352 k-points) on 16 vCPUs."]}}